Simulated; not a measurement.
{"formula": "RbMgZnCl5", "space_group": "C2/c", "property": "spin–orbit splittings at the band edges", "method": {"name": "r²SCAN with spin–orbit coupling", "program": "dft", "known_error": "In our tests on 11 semiconductors with no atom heavier than tellurium, r²SCAN's split-off energies were typically 5% under the measured ones (in Carrier and Wei, arXiv:cond-mat/0403409), while its gaps are usually too narrow, and its spin splittings have had only one test against measurement (Sakano et al., arXiv:1205.3005)."}, "notes": ["The bands, and so the gap, were made self-consistent with spin–orbit coupling, with no atom moved.", "The crystal has an inversion, which with time reversal keeps every level twofold, so no band's spins are split.", "Coordinates of k are in the reciprocal axes of the conventional cell.", "The remaining notes are on the crystal's structure and ground state.", "The gap of a halide in r²SCAN+rVV10 is typically 25 to 35% too narrow, by our tests."], "values": {"r²SCAN_gap_without_the_coupling_eV": 5.2, "r²SCAN_gap_with_the_coupling_eV": 5.2, "valence_top_at": "near k = (0, 0.21, 0)", "conduction_bottom_at": "Γ", "valence_spin_splitting_meV": 0, "valence_spin_splitting_coefficient_α_eV_Å": 0, "conduction_spin_splitting_meV": 0, "conduction_spin_splitting_coefficient_α_eV_Å": 0}, "structure": {"cell": {"a": 8.598, "b": 11.468, "c": 9.04, "beta": 111.7}, "sites": [["Rb", "4e", 0, 0.3462, 0.25], ["Mg", "4a", 0, 0, 0], ["Zn", "4e", 0, 0.6895, 0.25], ["Cl", "4e", 0, 0.0679, 0.25], ["Cl", "8f", 0.1097, 0.2008, 0.6047], ["Cl", "8f", 0.1929, 0.423, 0.9388]], "relaxed_in": "r²SCAN+rVV10", "starting_structure": "a calculated one from the Alexandria database"}, "ground_state": {"method": "r²SCAN+rVV10", "program": "dft", "energy_above_hull_meV_per_atom": 17, "magnetic_order": "none"}, "notes_on_the_results": {"notes": ["Without the coupling, neither edge is a threefold level that lies clear of the other bands, so no split-off energy is given."]}, "run_times": {"this_property": ["r²SCAN single point (16 atoms, 24 k-points): 14 s on 4 vCPUs (Intel Xeon).", "r²SCAN single point (16 atoms, 100 k-points): 8 s on 16 vCPUs (Intel Xeon).", "r²SCAN single point with band energies (16 atoms, 24 k-points, bands at 73 k-points): 8 s on 16 vCPUs (AMD EPYC).", "r²SCAN single point with band energies (16 atoms, 24 k-points, bands at 24 k-points): 22 s on 4 vCPUs (Intel Xeon).", "r²SCAN+SOC single point with band energies (16 atoms, 24 k-points, with a search for the band edges over many further k-points): 10 s on 16 vCPUs (AMD EPYC).", "Together these used 9.3 vCPU-minutes."]}}